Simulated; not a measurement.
{"formula": "ScI3", "space_group": "R-3", "property": "point defect", "of": {"defect": "V on Sc's site"}, "method": {"name": "HSE06 supercell at one k-point, with the atoms held where r²SCAN+rVV10 left them after a search in PBEsol, and corrected for its size", "program": "VASP 6.6.1, with our DFT code for the band gap and the permittivities, and pydefect 0.10.1 for the correction", "known_error": "Twelve levels of V to Ni in five semiconductors, none an oxide or halide, lay 0.2 eV too near the valence band on average and up to 0.75."}, "notes": ["Charges from +2 to −2 were calculated, in a supercell of 48 atoms whose images lie 12.9 Å apart. There, at one mean-value k-point, away from Γ, VASP relaxed 28 defect structures with PBEsol, and then, with r²SCAN+rVV10, the best at each charge that the defect held. A relaxation stops, often at its first step in the second functional, once it is predicted to gain under 4 meV more in the first or 8 meV in the second, and that gain is counted. One that runs out of steps may have up to 50 meV left. The size correction (after Kumagai and Oba) uses a static permittivity of 5.0 to 10.1 by axis.", "Where V has a partly filled d or f shell, its levels are less sure, since its structures and spins come from semilocal functionals, and a hybrid too can misplace such a shell.", "Only the nearest neighbours are listed, so longer bonds may be left out.", "The remaining notes are on the crystal's structure and ground state.", "The gap of a halide in r²SCAN+rVV10 is typically 25 to 35% too narrow, by our tests.", "With spin–orbit coupling a gap in r²SCAN+rVV10 is usually too narrow, so it needn't be nearer the real one than the gap without."], "caution": "Some of these results are doubtful; see the notes after them.", "structure": {"cell": {"a": 7.173, "c": 20.402}, "sites": [["Sc", "6c", 0, 0, 0.1664], ["I", "18f", 0.0007, 0.3459, 0.4182]], "relaxed_in": "r²SCAN+rVV10", "starting_structure": "a calculated one from the Materials Cloud three-dimensional crystals database, as copied in the data set Massive Atomic Diversity"}, "values": {"host_band_gap_eV": 3.04, "stable_charges": [0, -1], "transition_levels": [{"charges": "0/-1", "above_valence_band_eV": 1.37, "below_conduction_band_eV": 1.68}]}, "ground_state": {"method": "r²SCAN+rVV10", "program": "our DFT code", "energy_above_hull_meV_per_atom": 0, "magnetic_order": "none"}, "notes_on_the_results": {"notes": ["VASP then ran HSE06 on five of the defect's structures and on the perfect cell, with the atoms held. Those are the states that were stable in r²SCAN or might become so, with any other spin that lay lowest in PBEsol but that neither of the two could hold, and the hybrid hasn't tested any other charge. The valence-band top is the perfect cell's highest level, moved by r²SCAN's step from its k-point to the true top, and the gap of 3.0 eV is HSE06's by our DFT code. These values leave out spin–orbit coupling, which narrows the ground state's gap by 0.35 eV.", "As the Fermi level rises through the gap, the defect's charge goes from 0 to −1. (0/−1) lies 1.37 eV above the valence-band top and 1.68 eV below the conduction-band bottom. No positive state was found to be stable in the gap (though the crossing (+1/0) lies only 0.21 eV inside the valence band).", "Counting from the valence-band top, the study from r²SCAN+rVV10's energies, in the same gap, has (+1/0) at 0.26 eV; (0/−1) at 1.47 eV.", "At a charge of 0, with two unpaired electrons and 92% of the atoms' spin on one V, it has 6 I at 2.79 Å, where Sc had 6 I at 2.88 Å. At a charge of −1, with three unpaired electrons and 97% of the atoms' spin on one V, it has 6 I at 2.85 Å, where Sc had 6 I at 2.88 Å.", "In HSE06 some of the charge is in a band at a charge of −2, so that state is left out.", "HSE06 often makes so wide a gap too narrow, by a few tenths of an eV or, in the widest, by over 2 eV, so levels may lie further from one edge or both than is given, and one just inside the true gap may be missed."]}, "run_times": {"this_property": ["Our DFT code, r²SCAN single point, 2 runs (8 atoms): 8 s (50 k-points) and 11 s (162 k-points) on 4 vCPUs (AMD EPYC).", "Our DFT code, r²SCAN single point with band energies, 3 runs (8 atoms, 50 k-points): from 12 s (bands at 19 k-points) to 16 s (bands at 41 k-points) on 4 vCPUs (AMD EPYC), summing to 41 s.", "Our DFT code, HSE06 single point with band energies (8 atoms, 50 k-points, bands at 3 k-points): 2.4 min on 16 vCPUs (Intel Xeon).", "Our DFT code, r²SCAN single point with band energies (8 atoms, 4×4×4 k-mesh, bands at 4 k-points): 8 s on 4 vCPUs (Intel Xeon).", "Our DFT code, r²SCAN DFPT Γ-point phonons, permittivity and Born charges with their ground state (8 atoms, 4×4×4 k-mesh, further k-points of its own for the field's response): 45 s on 16 vCPUs (Intel Xeon).", "pydefect, finite-size charge corrections, 30 runs: 1 to 4 s each on 4 vCPUs, summing to 71 s.", "Its runs, timed or not, include those on the perfect crystal, and the semilocal search for the defect's structures."]}}